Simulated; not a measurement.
{"reaction": "[Au(H₂O)₂]⁺ + NO₃⁻ ⇌ [Au(NO₃)(H₂O)] + H₂O", "what": "Binding of NO₃⁻, to give Au(I) with 1 × nitrate, at a net charge of 0", "ligand": {"name": "nitrate", "as_a_neutral_molecule": "HNO₃", "SMILES_without_its_movable_protons,_and_with_its_donors_numbered": "[O-:1][N+]([O-:2])=[O:3]"}, "about": "An equilibrium in water at 25 °C and infinite dilution, of the sort that decides what wet etches, cleans and polishes dissolve and keep in solution. A complex here has one central atom, and is given in its lowest form found, with whatever number of bound waters that has. Ions and ligands are crossed to fill series, so many of these species would really precipitate, polymerise or react further, or form too slowly to be seen, and none of that is considered.", "series": ["Binding of NO₃⁻, to give M(I) with 1 × nitrate, at a net charge of 0", "Binding of L, with a charge of −1, to give Au(I) with 1 × L, at a net charge of 0", "Binding of NO₃⁻, to give Au(I) with n × nitrate, at a net charge of +1 − n"], "method": {"solvent": "There are two models of the water, both inside a continuum. The fuller one gives each solute 12 explicit outer waters, beyond any that are bound to its centre. The other has no outer waters. The continuum has no hydrogen bonds, and hydrates small or highly charged ions too weakly, so without outer waters a reaction that neutralises charge is often too favourable by many powers of ten.", "structures": "The learned potential OrbMol-v2, with a cheap continuum and corrections from DFT, searched the number of bound waters, the donors, the protons' places, the shape and the conformation. The lowest forms were then relaxed in B3LYP-D4 by PySCF, in C-PCM water with SMD's radii, with def2-SVP on H to F, def2-TZVP on heavier atoms (less the main groups' f functions), and diffuse functions on N, chalcogens and halogens. They were ranked by their free energy in ωB97M-V, the main method, less 8 kJ/mol for each bound water, which is our estimate of its gain from outer waters. The lowest was given outer waters, as were any close second and any likely form with one or two more bound waters, which may last only among outer ones. The lowest of those was then taken, by that method and the potential's vibrations, or by DFT's own where those were in doubt. It's used in every method. The model with no outer waters uses the form from which that cluster was begun, which needn't be its own lowest. Except under its clusters, a species is described below as it is with no outer waters.", "outer_waters": "The learned potential searched about 250 arrangements of the outer waters on that form, and B3LYP-D4 relaxed the whole of the likeliest cluster in which the solute keeps its protons and ligands. Its vibrations are from one-sided differences of DFT's forces, less the potential's estimate of their anharmonic error. A solute X has the chemical potential of X(H₂O)₁₂, less that of (H₂O)₁₂ at a twelfth of the liquid's concentration. One minimum so stands for the liquid's many arrangements. Bound waters may come off as it relaxes, which leaves more than 12 outer ones, and those further ones are subtracted at water's own chemical potential. The solute's conformation isn't searched again among the waters, so it may keep an inner hydrogen bond that they would really open. A free ligand, or an ion with only water's ligands, usually has the mean of two or three independent searches. Any CCSD(T) value with outer waters is ωB97M-V's, plus what CCSD(T) changes in the reaction without them, in which each proton is for this counted as H₃O⁺ less H₂O. There is none if a species has another form among the waters.", "free_energies": "All methods share the terms for nuclear motion: a rigid rotor with B3LYP-D4's unscaled harmonic vibrations, from differences of its forces, with Grimme's free-rotor entropy for modes under about 100 cm⁻¹. Small imaginary wavenumbers, which waters' nearly free turns often give, count as real. The terms include the spin's multiplicity and the symmetry number, which for a complex and its clusters is that of its donors on the nearest ideal polyhedron, halved if it's chiral and its ligand isn't. A linear complex has the whole molecule's, if that is larger. Other forms, conformers and orbital degeneracy aren't counted. Solutes are at 1 mol/L, and water is the pure liquid.", "energies": "Final energies are single points by PySCF, in the def2-TZVPD basis with density fitting, in SMD's continuum of water at 25 °C, with SMD18's radii for Br and I and at least 2 Å for each metal. Elements past Kr have def2's scalar-relativistic core potentials, and there is no other relativity, no spin–orbit coupling and no counterpoise correction. The second continuum is C-PCM, with 1.2 times the van der Waals radii (1.32 Å for H, and at least 2.4 Å for metals) and no surface tensions. The values in a vacuum are on the same structures. There most ions with two or more negative charges don't bind their last electrons, which only the basis holds in. CCSD(T) is a composite estimate of its basis limit in a vacuum, with ωB97M-V's solvation energy added: Hartree–Fock in quadruple zeta, MP2's correlation extrapolated from triple and quadruple zeta (both by PySCF), and Psi4's DLPNO-CCSD(T) less its local MP2 in triple zeta, with its normal cut-offs, but for a tight one on pairs and looser ones on triples. The bases are jun-cc-pV(n+d)Z for H, B to F and Al to Cl, cc-pwCVnZ for the d block, and aug-cc-pwCVnZ less its highest diffuse shell for the heavier p block, with core potentials from Cu on. The d block's outer cores and the heavier p block's d shells are correlated, and other cores are frozen. On 14 small reactions of ours, the local approximation was 0.014 eV (0.6% of their mean size) from canonical CCSD(T) on average, and at most 0.04 eV (3%), and bound every complex a little too weakly.", "water": "With outer waters, a water molecule's chemical potential is the step from (H₂O)₁₂ to (H₂O)₁₃, by the means of about 16 searches of each. Without them, it's that of one molecule in the continuum, at 55.34 mol/L.", "properties": "Charges, spins and Wiberg's bond orders are of ωB97M-V's orbitals in SMD, in intrinsic atomic orbitals that are built on the free atoms' Hartree–Fock orbitals. The frontier levels are that calculation's too, where the lowest empty one is often a diffuse state, and the dipole is about the centre of mass.", "tests": "Of 464 species that were searched again with twice the starts, 13 came out over 14 kJ/mol lower with outer waters, which is 2.5 powers of ten in a constant, and 13 as much higher. The largest fall was 25 kJ/mol. Of 925 searches of outer waters on ions that had several, 1 ended over 25 kJ/mol above their middle one, or the lower of two. Such a stray is left out, but wouldn't be noticed in a complex with a ligand, which nearly always has only one. In 189 reactions with no outer waters, ωB97M-V/def2-QZVPPD was 2.9 kJ/mol from the main method on average (4.2% of their free energies' mean size). In 189 reactions with no outer waters, ωB97M-V by Psi4 was 0.9 kJ/mol from the main method on average (1.3% of their free energies' mean size).", "runs": "The runs below include those on rival forms, whose warnings needn't apply to the forms that are used."}, "results": [{"model": "with 12 outer waters", "equation": "[Au(H₂O)₂]⁺ + NO₃⁻ ⇌ [Au(NO₃)(H₂O)] + H₂O", "known_error": "Against 553 binding constants that were measured, or follow from measured constants, ωB97M-V's values with 12 outer waters were 2.5 powers of ten off on average (50% of their mean size), with a mean error of +1.8. The other methods' average misses were: PBE0-D3(BJ) 3.3, r²SCAN-D4 2.9, CCSD(T) 2.5 (on 131). Between like-charged cases that differ only in the ion or the ligand, the 2741 changes were off by 67% of their measured mean size, and 92% of the 1754 of a power of ten or more had the right sign. Within one oxidation state, the 2708 changes were off by 67% of their measured mean size, and 92% of the 1736 of a power of ten or more had the right sign. The check of ωB97M-V, whose marks were 2 powers of ten, 50% and 85%, was missed. For the 270 with a ligand that we class, like this one, as binding by one donor, the mean error was +0.3, with a standard deviation of 1.9. For the 47 with this case's charges, the mean error was +0.0, with a standard deviation of 2.1. For the 27 with this ligand, the mean error was +0.6, with a standard deviation of 1.5. Too few have this ion to give an error for those.", "scatter": "Independent searches of one solute's outer waters scatter by about 6 kJ/mol, which here is a standard deviation of about 1.3 in the value.", "log₁₀ K of binding": {"ωB97M-V": -0.1, "PBE0-D3(BJ)": 0.0, "r²SCAN-D4": 0.5, "CCSD(T)": 1.6}, "agreement": "The 4 methods differ in sign, and span 1.7. They share the structures and the model of the water, whose errors aren't in that spread."}, {"model": "with no outer waters", "equation": "[Au(H₂O)₂]⁺ + NO₃⁻ ⇌ [Au(NO₃)(H₂O)] + H₂O", "known_error": "Against 553 binding constants that were measured, or follow from measured constants, ωB97M-V's values with no outer waters were 9.3 powers of ten off on average (185% of their mean size), with a mean error of +9.3. The other methods' average misses were: PBE0-D3(BJ) 10.0, r²SCAN-D4 10.1, LC-ωPBE-D3(BJ) 10.4, CCSD(T) 9.1 (on 188). Between like-charged cases that differ only in the ion or the ligand, the 2741 changes were off by 121% of their measured mean size, and 93% of the 1754 of a power of ten or more had the right sign. Within one oxidation state, the 2708 changes were off by 120% of their measured mean size, and 93% of the 1736 of a power of ten or more had the right sign. The check of ωB97M-V, whose marks were 2 powers of ten, 50% and 85%, was missed. For the 270 with a ligand that we class, like this one, as binding by one donor, the mean error was +6.9, with a standard deviation of 5.1. For the 47 with this case's charges, the mean error was +7.4, with a standard deviation of 4.2. For the 27 with this ligand, the mean error was +2.0, with a standard deviation of 1.7. Too few have this ion to give an error for those.", "log₁₀ K of binding": {"ωB97M-V": 3.0, "PBE0-D3(BJ)": 3.4, "r²SCAN-D4": 4.8, "LC-ωPBE-D3(BJ)": 2.8, "CCSD(T)": 4.7}, "agreement": "The 5 methods agree in sign, and span 2.0, or 67% of ωB97M-V's value. They share the structures and the model of the water, whose errors aren't in that spread.", "in_another_continuum": {"ωB97M-V in C-PCM": 6.0}}], "free_energy's_parts_kJ_per_mol": {"ωB97M-V energy in a vacuum": -459.7, "ωB97M-V SMD solvation": 437.2, "B3LYP-D4 nuclear motion, with spin and symmetry": 5.4, "total with no outer waters": -17.0, "ωB97M-V change to the model with outer waters": 17.4, "total with 12 outer waters": 0.3}, "second_search": {"about": "The species were searched again, with twice the starts and other random numbers, and their outer waters once more. The record's other values are the first search's.", "equation": "[Au(H₂O)₂]⁺ + NO₃⁻ ⇌ [Au(NO₃)(H₂O)] + H₂O", "ωB97M-V's log₁₀ K of binding": {"with 12 outer waters": -0.5, "with no outer waters": 2.6}, "ωB97M-V_free_energy_above_the_first_search's_form_with_no_outer_waters_kJ_per_mol": {"[Au(H₂O)₂]⁺": -0.4, "NO₃⁻": 0.0, "[Au(NO₃)(H₂O)]": 1.9}}, "species": [{"species": "[Au(H₂O)₂]⁺", "spin": "singlet", "coordination_number": 2, "shape": "linear", "bonds_to_the_centre": [{"donor": "H₂O", "B3LYP-D4_lengths_Å": [2.071, 2.071], "ωB97M-V_bond_orders": [0.32, 0.32]}], "ωB97M-V_charges_e": {"Au": 0.61, "H₂O, on average": 0.2}, "most_positive_proton": {"on": "O", "ωB97M-V_charge_e": 0.456, "B3LYP-D4_bond_length_Å": 0.975}, "ωB97M-V_levels_eV": {"highest filled": -10.307, "lowest empty": 0.31}, "ωB97M-V_dipole_D": 3.7, "ωB97M-V_SMD_solvation_energy_kJ_per_mol": -307.2, "CCSD_T1_diagnostic": 0.0131, "B3LYP-D4_zero_point_energy_kJ_per_mol": 132.3, "B3LYP-D4_symmetric_stretch_of_the_bonds_to_the_centre_cm⁻¹": 413, "symmetry_number": 2, "searched": {"relaxations by the learned potential": 264, "constitutions ranked by DFT": 5, "forms that DFT began to relax": 6}, "its_clusters_with_outer_waters": [{"hydrogen_bonds_given_to_the_outer_waters": 4, "hydrogen_bonds_taken_from_them": 1, "ωB97M-V_charge_on_them_e": 0.39, "B3LYP-D4_bonds_to_the_centre_Å": {"H₂O": [2.047, 2.049]}, "ωB97M-V_chemical_potential_less_that_with_no_outer_waters_kJ_per_mol": -19.6}, {"hydrogen_bonds_given_to_the_outer_waters": 4, "hydrogen_bonds_taken_from_them": 0, "ωB97M-V_charge_on_them_e": 0.42, "B3LYP-D4_bonds_to_the_centre_Å": {"H₂O": [2.046, 2.055]}, "ωB97M-V_chemical_potential_less_that_with_no_outer_waters_kJ_per_mol": -24.2}, {"hydrogen_bonds_given_to_the_outer_waters": 4, "hydrogen_bonds_taken_from_them": 0, "ωB97M-V_charge_on_them_e": 0.4, "B3LYP-D4_bonds_to_the_centre_Å": {"H₂O": [2.044, 2.048]}, "ωB97M-V_chemical_potential_less_that_with_no_outer_waters_kJ_per_mol": -22.8}]}, {"species": "NO₃⁻", "spin": "singlet", "ωB97M-V_most_negative_donor's_charge_e": -0.6, "ωB97M-V_levels_eV": {"highest filled": -9.76, "lowest empty": 1.329}, "ωB97M-V_dipole_D": 0.0, "ωB97M-V_SMD_solvation_energy_kJ_per_mol": -255.6, "CCSD_T1_diagnostic": 0.0188, "B3LYP-D4_zero_point_energy_kJ_per_mol": 36.6, "symmetry_number": 6, "searched": {"relaxations by the learned potential": 132, "constitutions ranked by DFT": 1, "forms that DFT began to relax": 1}, "its_clusters_with_outer_waters": [{"hydrogen_bonds_given_to_the_outer_waters": 0, "hydrogen_bonds_taken_from_them": 5, "ωB97M-V_charge_on_them_e": -0.22, "ωB97M-V_chemical_potential_less_that_with_no_outer_waters_kJ_per_mol": 8.0}, {"hydrogen_bonds_given_to_the_outer_waters": 0, "hydrogen_bonds_taken_from_them": 5, "ωB97M-V_charge_on_them_e": -0.22, "ωB97M-V_chemical_potential_less_that_with_no_outer_waters_kJ_per_mol": 6.3}, {"hydrogen_bonds_given_to_the_outer_waters": 0, "hydrogen_bonds_taken_from_them": 6, "ωB97M-V_charge_on_them_e": -0.24, "ωB97M-V_chemical_potential_less_that_with_no_outer_waters_kJ_per_mol": 8.5}]}, {"species": "[Au(NO₃)(H₂O)]", "spin": "singlet", "coordination_number": 2, "shape": "linear", "opposite_each_other": ["H₂O and O of NO₃"], "bonds_to_the_centre": [{"donor": "O of NO₃", "B3LYP-D4_lengths_Å": [2.046], "ωB97M-V_bond_orders": [0.35]}, {"donor": "H₂O", "B3LYP-D4_lengths_Å": [2.078], "ωB97M-V_bond_orders": [0.3]}], "ωB97M-V_charges_e": {"Au": 0.59, "NO₃": -0.77, "H₂O": 0.19}, "most_positive_proton": {"on": "O", "ωB97M-V_charge_e": 0.455, "B3LYP-D4_bond_length_Å": 0.975}, "ωB97M-V_levels_eV": {"highest filled": -9.849, "lowest empty": 0.547}, "ωB97M-V_dipole_D": 13.67, "ωB97M-V_SMD_solvation_energy_kJ_per_mol": -94.8, "CCSD_T1_diagnostic": 0.0177, "B3LYP-D4_zero_point_energy_kJ_per_mol": 107.1, "symmetry_number": 1, "searched": {"relaxations by the learned potential": 176, "constitutions ranked by DFT": 8, "forms that DFT began to relax": 9}, "B3LYP-D4_harmonic_wavenumbers_cm⁻¹": "21 80 93 170 173 310 438 592 730 773 788 803 1027 1308 1524 1586 3707 3774", "B3LYP-D4_atoms_Å": "Au 0.000 0.000 0.000; O 2.222 1.591 -3.004; N 1.261 1.181 -2.361; O 1.524 0.698 -1.172; O 0.102 1.202 -2.766; O -1.424 -0.726 1.327; H -2.272 -0.250 1.264; H -1.635 -1.665 1.173", "its_clusters_with_outer_waters": [{"hydrogen_bonds_given_to_the_outer_waters": 2, "hydrogen_bonds_taken_from_them": 3, "ωB97M-V_charge_on_them_e": 0.14, "B3LYP-D4_bonds_to_the_centre_Å": {"O of NO₃": [2.057], "H₂O": [2.047]}, "ωB97M-V_chemical_potential_less_that_with_no_outer_waters_kJ_per_mol": -6.3}], "the_first_cluster's_B3LYP-D4_atoms_Å": "Au 0.000 0.000 0.000; O 2.645 3.011 -0.760; N 1.734 2.370 -0.249; O 1.549 1.158 -0.701; O 1.012 2.802 0.649; O -1.528 -1.178 0.685; H -2.374 -1.033 0.131; H -1.294 -2.163 0.643; O 1.359 0.323 -3.428; H 1.582 0.793 -2.603; H 1.503 -0.627 -3.199; O 1.755 -2.312 -2.716; H 0.898 -2.775 -2.520; H 2.269 -2.361 -1.896; O -5.231 -0.089 1.566; H -4.412 0.180 2.044; H -5.589 -0.831 2.078; O -2.989 1.725 -1.597; H -2.533 2.117 -0.815; H -2.289 1.439 -2.224; O -0.847 -3.680 0.466; H -1.548 -4.300 0.718; H -0.776 -3.745 -0.522; O -2.522 -1.820 -2.953; H -3.051 -1.591 -2.162; H -2.089 -0.970 -3.207; O -1.959 2.748 0.769; H -0.986 2.740 0.743; H -2.198 2.050 1.418; O -3.693 -0.691 -0.641; H -3.505 0.224 -0.990; H -4.360 -0.566 0.077; O -1.329 0.604 -3.553; H -0.337 0.520 -3.528; H -1.538 0.950 -4.433; O -0.618 -3.545 -2.232; H -1.346 -2.922 -2.524; H -0.732 -4.352 -2.756; O -2.720 0.651 2.495; H -2.203 -0.090 2.118; H -2.468 0.701 3.429; O 2.981 -3.348 -4.983; H 2.565 -3.023 -4.151; H 3.230 -4.264 -4.792"}], "run_times": ["a search by a learned potential (OrbMol-v2, with a cheap continuum), with single points by B3LYP-D4 in C-PCM water in PySCF, 3 runs (3 to 7 atoms): 18 to 46 s each on 8 vCPUs (AMD EPYC).", "relaxation of the likeliest forms by B3LYP-D4 in C-PCM water, in PySCF, 6 runs (3 to 10 atoms): 17 to 240 s each on 4 vCPUs (AMD EPYC).", "a search by a learned potential (OrbMol-v2, with a cheap continuum), with single points and forces by B3LYP-D4 in C-PCM water in PySCF, 2 runs (10 to 14 atoms): 76 to 148 s each on 8 vCPUs (AMD EPYC).", "vibrations by B3LYP-D4 in C-PCM water, in PySCF, 7 runs (3 to 8 atoms): 5 to 172 s each on 4 vCPUs (AMD EPYC, Intel Xeon).", "def2-TZVPD single points in PySCF, in four functionals in SMD water, and in ωB97M-V also in C-PCM and a vacuum, 9 runs (3 to 8 atoms): 11 to 148 s each on 4 vCPUs (AMD EPYC, Intel Xeon).", "a search for forms with more bound waters by a learned potential (OrbMol-v2, with a cheap continuum), with single points by B3LYP-D4 in C-PCM water in PySCF, 4 runs (10 to 11 atoms): 23 to 28 s each on 8 vCPUs (AMD EPYC, Intel Xeon).", "a search of outer waters by a learned potential (OrbMol-v2, with a cheap continuum), 10 runs (40 to 44 atoms): 537 to 1,067 s each on 32 vCPUs (AMD EPYC).", "relaxation with outer waters by B3LYP-D4 in C-PCM water, in PySCF, 10 runs (40 to 44 atoms): 299 to 703 s each on 16 vCPUs (AMD EPYC, Intel Xeon).", "vibrations with outer waters by B3LYP-D4 in C-PCM water, in PySCF, 10 runs (40 to 44 atoms): 1,091 to 2,561 s each on 32 vCPUs (AMD EPYC, Intel Xeon).", "def2-TZVPD single points in PySCF, in three functionals in SMD water, 8 runs (40 to 43 atoms): 982 to 1,358 s each on 8 vCPUs (AMD EPYC, Intel Xeon).", "relaxation of the likeliest forms by B3LYP-D4 in C-PCM water, in PySCF, 2 runs (11 atoms): 377 to 425 s each on 8 vCPUs (AMD EPYC).", "def2-TZVPD single points in PySCF, in three functionals in SMD water, 2 runs (44 atoms): 614 to 615 s each on 16 vCPUs (AMD EPYC).", "a search by a learned potential (OrbMol-v2, with a cheap continuum), with single points and forces by B3LYP-D4 in C-PCM water in PySCF, 2 runs (10 to 14 atoms): 111 to 168 s each on 16 vCPUs (AMD EPYC).", "a search by a learned potential (OrbMol-v2, with a cheap continuum), with single points by B3LYP-D4 in C-PCM water in PySCF (4 atoms): 33 s on 16 vCPUs (Intel Xeon)."]}